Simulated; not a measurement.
{"formula": "ZnGa2S4", "space_group": "I-4", "property": "point defect", "of": {"defect": "Zn on Ga's site", "site": ["Ga", "2b", 0, 0, 0.5]}, "method": {"name": "r²SCAN supercell at one k-point, searched from several starting structures in PBEsol, corrected for its size, and set against HSE06's band edges", "program": "VASP 6.6.1, with our DFT code for the band edges and the permittivity, and pydefect 0.10.1 for the correction", "known_error": "This sort of defect wasn't checked systematically, but donors' levels deeper than 0.1 eV were 0.4 eV from measured ones on average, and anion vacancies' 0.6 eV, and localised holes were up to 0.8 eV too deep; formation energies were 0.5 eV off for Schottky and Frenkel pairs, nearly all in halides, and a like calculation of neutral oxygen vacancies was 0.8 eV off."}, "notes": ["Charges from +1 to −1 were calculated, in a supercell of 56 atoms whose images lie 10.6 Å apart. There, at one mean-value k-point, away from Γ, VASP relaxed nine defect structures with PBEsol, and then, with r²SCAN, the best at each charge that the defect held. A relaxation stops, often at its first step in the second functional, once it is predicted to gain under 4 meV more in the first or 8 meV in the second, and that gain is counted. One that runs out of steps may have up to 50 meV left. The size correction (after Kumagai and Oba) uses a static permittivity of 8.4 to 8.9 by axis. Of two sites it is on the one that is lowest at a charge of −1, by 0.03 eV in PBEsol. Its other charges were started only there, and on another site its levels may differ.", "The remaining notes are on the crystal's structure and ground state.", "The gap in r²SCAN is typically 20 to 30% too narrow, by our tests."], "caution": "Some of these results are doubtful; see the notes after them.", "values": {"host_band_gap_eV": 3.54, "stable_charges": [0, -1], "further_charges_may_be_stable": true, "transition_levels": [{"charges": "0/-1", "above_valence_band_eV": 0.74, "below_conduction_band_eV": 2.8, "kind": "hole localised at the defect"}], "formation_energy_with_fermi_level_at_valence_band_top_eV": {"+1": 1.41, "0": 1.3, "-1": 2.04}, "formation_energy_with_fermi_level_in_mid_gap_eV": 0.27, "growth_for_these_energies": {"favours_the_defect": "most", "chemical_potentials_from_elements_at_0_K_eV": {"Zn": -1.96, "Ga": -2.14}, "in_equilibrium_with": ["elemental S", "solid ZnS from the Materials Project"]}, "opposite_growth": {"chemical_potentials_from_elements_at_0_K_eV": {"Zn": -1.22, "Ga": -0.6}, "in_equilibrium_with": ["solid Ga₂S₃ from the Materials Project", "solid GaS from the Materials Project"], "adds_to_formation_energy_eV": 0.79}, "unpaired_electrons": {"0": 1, "-1": 0}, "capture_of_a_carrier": {"charge_before": 0, "captures": "electron", "zero_phonon_line_eV": 2.8, "relaxation_energy_eV": 0.51, "mean_phonon_energy_meV": 24, "huang_rhys_factor": 21.0, "classical_barrier_to_nonradiative_capture_eV": 2.55, "emission_peak_if_radiative_eV": 2.29, "emission_width_at_300_K_eV": 0.4}}, "structure": {"cell": {"a": 5.311, "c": 10.399}, "sites": [["Zn", "2a", 0, 0, 0], ["Ga", "2b", 0, 0, 0.5], ["Ga", "2c", 0, 0.5, 0.25], ["S", "8g", 0.241, 0.2503, 0.6301]], "relaxed_in": "r²SCAN", "starting_structure": "a calculated one from the Materials Project"}, "ground_state": {"method": "r²SCAN", "program": "our DFT code", "energy_above_hull_meV_per_atom": 0, "magnetic_order": "none"}, "notes_on_the_results": {"notes": ["Aligned by the mean electrostatic potential, HSE06's valence-band top lies 0.41 eV below r²SCAN's, and its conduction-band bottom 0.20 eV above r²SCAN's, whose gap is 2.93 eV with the supercell's settings. Unless it is said below, a deep level stays put while those edges move, so its depth changes by that edge's shift.", "At the level (0/−1) the hole is localised on a single S (one with 1 Ga and 2 Zn neighbours). Its energy is taken from the orbital that it empties, in the distorted cell with that orbital filled, since r²SCAN would spread it out, and moves with the valence-band top from r²SCAN to HSE06. It isn't known whether the defect can turn positive, since no starting structure put a second hole into the first one's distortion.", "At a charge of −1, it has 4 S at 2.33 Å, where Ga had 4 S at 2.29 Å. At a charge of 0 the defect has the localised hole. 54% of its orbital is on one S, with 17% on another S nearby. The first S's bond to Ga, of 2.24 Å, lengthens by 0.06 Å, and its 2 bonds to Zn, of 2.29 to 2.33 Å, lengthen by between 0.04 and 0.07 Å. The S moves 0.28 Å relative to those neighbours.", "At a charge of +1 it or the atoms near it can rearrange, but the best such structure that was found misses being stable by 0.11 eV where it comes nearest: it has 4 S at 2.21 to 2.42 Å, where Ga had 4 S at 2.29 Å, and lies 0.6 Å off the site, and 2 S atoms have moved 0.8 Å off their sites, and two S have formed a bond of 2.12 Å.", "At a charge of 0 the defect can capture an electron from the conduction-band bottom, which frees 2.80 eV. The atoms then move, by 3.1 amu^½ Å in mass-weighted distance, and give 0.51 eV to phonons, so the emission peaks at 2.29 eV. Of that relaxation, 0.13 eV is the correction for the cell's size, mostly for the ions' polarisation beyond it. The motion and its forces are only those within the cell. By the forces that set off that motion, the phonons' mean energy is 24 meV, and so the Huang–Rhys factor is 21. That makes the band 0.26 eV wide at half its height in the cold, and 0.40 eV at 300 K. The two states' parabolas cross 2.6 eV up, which is the classical barrier to capture without light. Any error in HSE06's gap passes into these energies. Stiff modes rule the phonons' mean energy, so the Huang–Rhys factor is a lower bound. In our tests in GaN, this method's emission peaks were 0.15 to 0.9 eV too low.", "With the Fermi level less than 1.50 eV below the conduction-band bottom its energy is below zero, so it would form until it had pushed the Fermi level back.", "Only the nearest neighbours are listed, so longer bonds may be left out. HSE06 often makes so wide a gap too narrow, by a few tenths of an eV or, in the widest, by over 2 eV, so levels may lie further from one edge or both than is given, and one just inside the true gap may be missed. The edges' error also passes into the formation energies of charged states, and of those with a shallow or localised carrier."]}, "run_times": {"this_property": ["Our DFT code, r²SCAN single point (7 atoms, 75 k-points): 6 s on 4 vCPUs (AMD EPYC).", "Our DFT code, HSE06 single point with band energies (7 atoms, 75 k-points, bands at 3 k-points): 35 s on 16 vCPUs (AMD EPYC).", "Our DFT code, r²SCAN single point with band energies (7 atoms, 128 k-points, bands at 4 k-points): 7 s on 4 vCPUs (AMD EPYC).", "Our DFT code, r²SCAN DFPT Γ-point phonons, permittivity and Born charges with their ground state (7 atoms, 5×5×5 k-mesh, further k-points of its own for the field's response): 15 s on 16 vCPUs (AMD EPYC).", "pydefect, finite-size charge corrections, 14 runs: 2 to 5 s each on 4 vCPUs, summing to 41 s.", "Its runs, timed or not, include those on the perfect crystal, and any on an element, but not those behind its hull of competing phases."]}}